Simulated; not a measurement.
{"formula": "Lu5Ge3", "space_group": "P6_3/mcm", "property": "relaxed structure and ground state", "method": {"name": "optB88-vdW", "program": "VASP 6.6.1", "in_general": "The crystal is relaxed with density functional theory in VASP, a plane-wave PAW code, using optB88-vdW, a nonlocal van der Waals functional, with spin. DFT starts from a learned potential's guess (PET-MAD or PET-OMat) where that lies near the starting structure, and from the starting structure too where the guess goes far. A few collinear magnetic orders are tried wherever a moment survives, and the relaxation keeps the starting symmetry unless such an order lowers it. All this is at 0 K, for perfectly ordered crystals, without zero-point energy, spin–orbit coupling or a Hubbard U. VASP gives the energies, forces and stresses, and our own optimiser moves the atoms and the cell, with the stress corrected for the finite cutoff."}, "structure": {"cell": {"a": 8.25, "c": 6.185}, "sites": [["Lu", "4d", "1/3", "2/3", 0], ["Lu", "6g", 0.2399, 0, 0.25], ["Ge", "6g", 0.6062, 0, 0.25]], "relaxed_in": "optB88-vdW", "starting_structure": "a calculated one from the Materials Project", "before_relaxation": {"space_group": "P6_3/mcm", "cell": {"a": 8.233, "c": 6.204}, "sites": [["Lu", "4d", "1/3", "2/3", 0], ["Lu", "6g", 0.2412, 0, 0.25], ["Ge", "6g", 0.6064, 0, 0.25]]}}, "values": {"volume_Å3_per_atom": 22.78, "density_g_per_cm3": 9.95, "formation_energy_eV_per_atom": -0.788, "band_gap_eV": 0.0, "magnetic_order": "none"}, "notes_on_the_results": {"notes": ["Relaxed Lu₅Ge₃: space group P6_3/mcm, 16 atoms in the primitive cell, 22.78 Å³ per atom, 9.95 g/cm³", "Neighbours: Lu1 has 6 Ge at 2.97 Å and 8 Lu (2 at 3.09 and 6 at 3.56 Å). Lu2 has 5 Ge (2 at 2.84, 1 at 3.02 and 2 at 3.34 Å) and 10 Lu (2 at 3.43, 4 at 3.56 and 4 at 3.67 Å). Ge has 9 Lu at 2.84 to 3.34 Å. The shortest Ge–Ge distance is 3.55 Å.", "Formation energy: −0.788 eV per atom, from hcp Lu (space group P6_3/mmc) and Ge (space group Fd-3m).", "Magnetism: no moments. No lower state came from starting with parallel spins.", "Band gap (optB88-vdW): none, so it is a metal. The density of states at the Fermi level, averaged over about 0.1 eV, is 0.47 per eV per atom."]}, "run_times": {"this_calculation": ["VASP, optB88-vdW single point, 4 runs (16 atoms): from 92 s (80 k-points, light settings) to 4.7 min (175 k-points) on 32 vCPUs, summing to 11 min.", "The learned potential PET-OMat, finite-difference Hessian to precondition DFT's relaxation (16 atoms): 12 s on 4 vCPUs (AMD EPYC).", "VASP, optB88-vdW relaxation (16 atoms, 80 k-points, 10 steps): 19 min on 32 vCPUs (AMD EPYC).", "VASP, optB88-vdW single point with band energies (16 atoms, 175 k-points, bands at 64 k-points): 8.6 min on 32 vCPUs (AMD EPYC).", "Together these used 21 vCPU-hours."]}}